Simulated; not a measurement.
{"series": "Ions by the loss of Me from GaMeIₙ, in the gas", "what_changes": "the number of I ligands, n", "about": "These values are gathered from the members' own records, and the series may have further members that aren't given here. A pair of members is compared in the methods that have both. The methods disagree on it if two put it in opposite orders, each by more than any stated margin, and it's otherwise too close to tell if one is within that margin. Signs are counted likewise. A percentage is null where the mean size is within the margin. Agreement between methods doesn't show that they're right.", "quantities": [{"quantity": "the threshold at 0 K of dissociative attachment, with the electron on what is lost, in eV", "methods_and_checks": ["A threshold is the least energy that an electron has to bring for the parts at rest, with no barrier or resonance calculated, and a negative one means that the step gives out energy. Single points in PySCF, in a triple-zeta basis with diffuse functions (quadruple zeta for CCSD(T)), on ωB97X-D3(BJ) structures, with a shared spin–orbit shift and, unless the value is vertical, zero-point energy. A member may never have been made. Each ion has the lowest form that any start reached. Other isomers weren't searched for, and may lie lower. Thresholds of attachment aren't checked against measurements."], "members": [{"member": "e⁻ + GaMe → Ga + CH3⁻", "ωB97M-V": 2.62, "PBE0-D3(BJ)": 2.68, "r²SCAN-D4": 2.62, "B2GP-PLYP-D3(BJ)": 2.68, "CCSD(T)": 2.61}, {"member": "e⁻ + GaMeI → GaI + CH3⁻", "ωB97M-V": 0.86, "PBE0-D3(BJ)": 1.06, "r²SCAN-D4": 1.08, "B2GP-PLYP-D3(BJ)": 0.95, "CCSD(T)": 0.85}, {"member": "e⁻ + GaMeI2 → GaI2 + CH3⁻", "ωB97M-V": 2.92, "PBE0-D3(BJ)": 2.95, "r²SCAN-D4": 2.85, "B2GP-PLYP-D3(BJ)": 2.96, "CCSD(T)": 2.96}], "agreement": {"margin": 0.05, "all methods": {"on_each_member's_sign": {"agree": 3, "disagree": 0}, "on_each_pair's_order": {"agree": 3, "disagree": 0}}, "PBE0-D3(BJ) against ωB97M-V": {"on_each_member's_sign": {"agree": 3, "disagree": 0}, "on_each_pair's_order": {"agree": 3, "disagree": 0}, "mean_difference": 0.0967, "mean_absolute_difference_as_percent_of_the_mean_size": 4.5, "mean_absolute_difference_in_changes_between_members_as_percent_of_their_mean_size": 8.3}, "r²SCAN-D4 against ωB97M-V": {"on_each_member's_sign": {"agree": 3, "disagree": 0}, "on_each_pair's_order": {"agree": 3, "disagree": 0}, "mean_difference": 0.05, "mean_absolute_difference_as_percent_of_the_mean_size": 4.5, "mean_absolute_difference_in_changes_between_members_as_percent_of_their_mean_size": 14.1}, "B2GP-PLYP-D3(BJ) against ωB97M-V": {"on_each_member's_sign": {"agree": 3, "disagree": 0}, "on_each_pair's_order": {"agree": 3, "disagree": 0}, "mean_difference": 0.0633, "mean_absolute_difference_as_percent_of_the_mean_size": 3.0, "mean_absolute_difference_in_changes_between_members_as_percent_of_their_mean_size": 2.4}, "CCSD(T) against ωB97M-V": {"on_each_member's_sign": {"agree": 3, "disagree": 0}, "on_each_pair's_order": {"agree": 3, "disagree": 0}, "mean_difference": 0.00667, "mean_absolute_difference_as_percent_of_the_mean_size": 0.9, "mean_absolute_difference_in_changes_between_members_as_percent_of_their_mean_size": 2.4}}}, {"quantity": "the threshold at 0 K of dissociative ionisation, in eV", "methods_and_checks": ["A threshold is the least energy that an electron has to bring for the parts at rest, with no barrier or resonance calculated, and a negative one means that the step gives out energy. Single points in PySCF, in a triple-zeta basis with diffuse functions (quadruple zeta for CCSD(T)), on ωB97X-D3(BJ) structures, with a shared spin–orbit shift and, unless the value is vertical, zero-point energy. A member may never have been made. Each ion has the lowest form that any start reached. Other isomers weren't searched for, and may lie lower. The check that follows covers only the members that are marked as within it. On 16 measured thresholds of dissociative ionisation (of halomethanes, three hydrides and three carbonyls), ωB97M-V is off by a mean of 0.25 eV (2.1%), which passes the limit of 3% that was set beforehand, as do its trends."], "members": [{"member": "e⁻ + GaMe → Ga⁺ + CH3 + 2 e⁻", "ωB97M-V": 8.59, "PBE0-D3(BJ)": 8.64, "r²SCAN-D4": 8.66, "B2GP-PLYP-D3(BJ)": 8.58, "CCSD(T)": 8.64}, {"member": "e⁻ + GaMeI → GaI⁺ + CH3 + 2 e⁻", "ωB97M-V": 9.99, "PBE0-D3(BJ)": 10.01, "r²SCAN-D4": 10.0, "B2GP-PLYP-D3(BJ)": 9.92, "CCSD(T)": 10.0}, {"member": "e⁻ + GaMeI2 → GaI2⁺ + CH3 + 2 e⁻", "ωB97M-V": 10.4, "PBE0-D3(BJ)": 10.3, "r²SCAN-D4": 10.22, "B2GP-PLYP-D3(BJ)": 10.23, "CCSD(T)": 10.34}], "agreement": {"margin": 0.05, "all methods": {"on_each_member's_sign": {"agree": 3, "disagree": 0}, "on_each_pair's_order": {"agree": 3, "disagree": 0}}, "PBE0-D3(BJ) against ωB97M-V": {"on_each_member's_sign": {"agree": 3, "disagree": 0}, "on_each_pair's_order": {"agree": 3, "disagree": 0}, "mean_difference": -0.01, "mean_absolute_difference_as_percent_of_the_mean_size": 0.6, "mean_absolute_difference_in_changes_between_members_as_percent_of_their_mean_size": 8.3}, "r²SCAN-D4 against ωB97M-V": {"on_each_member's_sign": {"agree": 3, "disagree": 0}, "on_each_pair's_order": {"agree": 3, "disagree": 0}, "mean_difference": -0.0333, "mean_absolute_difference_as_percent_of_the_mean_size": 0.9, "mean_absolute_difference_in_changes_between_members_as_percent_of_their_mean_size": 13.8}, "B2GP-PLYP-D3(BJ) against ωB97M-V": {"on_each_member's_sign": {"agree": 3, "disagree": 0}, "on_each_pair's_order": {"agree": 3, "disagree": 0}, "mean_difference": -0.0833, "mean_absolute_difference_as_percent_of_the_mean_size": 0.9, "mean_absolute_difference_in_changes_between_members_as_percent_of_their_mean_size": 8.8}, "CCSD(T) against ωB97M-V": {"on_each_member's_sign": {"agree": 3, "disagree": 0}, "on_each_pair's_order": {"agree": 3, "disagree": 0}, "mean_difference": 0.0, "mean_absolute_difference_as_percent_of_the_mean_size": 0.4, "mean_absolute_difference_in_changes_between_members_as_percent_of_their_mean_size": 6.1}}}, {"quantity": "the threshold at 0 K of dissociative attachment, with the electron on what remains, in eV", "methods_and_checks": ["A threshold is the least energy that an electron has to bring for the parts at rest, with no barrier or resonance calculated, and a negative one means that the step gives out energy. Single points in PySCF, in a triple-zeta basis with diffuse functions (quadruple zeta for CCSD(T)), on ωB97X-D3(BJ) structures, with a shared spin–orbit shift and, unless the value is vertical, zero-point energy. A member may never have been made. Each ion has the lowest form that any start reached. Other isomers weren't searched for, and may lie lower. Thresholds of attachment aren't checked against measurements."], "members": [{"member": "e⁻ + GaMe → Ga⁻ + CH3", "note": "One determinant may give only part of the spin–orbit lowering of the free Ga⁻, so thresholds that produce it may be too high.", "ωB97M-V": 2.49, "PBE0-D3(BJ)": 2.27, "r²SCAN-D4": 2.07, "B2GP-PLYP-D3(BJ)": 2.46, "CCSD(T)": 2.41}, {"member": "e⁻ + GaMeI → GaI⁻ + CH3", "ωB97M-V": 0.43, "PBE0-D3(BJ)": 0.43, "r²SCAN-D4": 0.34, "B2GP-PLYP-D3(BJ)": 0.44, "CCSD(T)": 0.4}, {"member": "e⁻ + GaMeI2 → GaI2⁻ + CH3", "ωB97M-V": -0.24, "PBE0-D3(BJ)": -0.2, "r²SCAN-D4": -0.3, "B2GP-PLYP-D3(BJ)": -0.17, "CCSD(T)": -0.18}], "agreement": {"margin": 0.05, "all methods": {"on_each_member's_sign": {"agree": 3, "disagree": 0}, "on_each_pair's_order": {"agree": 3, "disagree": 0}}, "PBE0-D3(BJ) against ωB97M-V": {"on_each_member's_sign": {"agree": 3, "disagree": 0}, "on_each_pair's_order": {"agree": 3, "disagree": 0}, "mean_difference": -0.06, "mean_absolute_difference_as_percent_of_the_mean_size": 8.2, "mean_absolute_difference_in_changes_between_members_as_percent_of_their_mean_size": 9.5}, "r²SCAN-D4 against ωB97M-V": {"on_each_member's_sign": {"agree": 3, "disagree": 0}, "on_each_pair's_order": {"agree": 3, "disagree": 0}, "mean_difference": -0.19, "mean_absolute_difference_as_percent_of_the_mean_size": 18.0, "mean_absolute_difference_in_changes_between_members_as_percent_of_their_mean_size": 13.2}, "B2GP-PLYP-D3(BJ) against ωB97M-V": {"on_each_member's_sign": {"agree": 3, "disagree": 0}, "on_each_pair's_order": {"agree": 3, "disagree": 0}, "mean_difference": 0.0167, "mean_absolute_difference_as_percent_of_the_mean_size": 3.5, "mean_absolute_difference_in_changes_between_members_as_percent_of_their_mean_size": 3.7}, "CCSD(T) against ωB97M-V": {"on_each_member's_sign": {"agree": 3, "disagree": 0}, "on_each_pair's_order": {"agree": 3, "disagree": 0}, "mean_difference": -0.0167, "mean_absolute_difference_as_percent_of_the_mean_size": 5.4, "mean_absolute_difference_in_changes_between_members_as_percent_of_their_mean_size": 5.1}}}]}